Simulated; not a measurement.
{"formula": "Pd3Ag2Ga", "space_group": "Cmmm", "property": "relaxed structure and formation energy", "method": {"name": "r²SCAN", "program": "dft", "known_error": "On alloys and other crystals with few anions or none in our tests, it missed measured formation enthalpies by 0.05 eV per atom and volumes by 1.5% on average. Its competing phases and elements may have used any of our builds. Put on one zero, their energies agreed within 0.13 meV per atom in nine of ten, but about one magnetic run in fifty ended in another state."}, "notes": ["A learned potential took the relaxation's first steps, and DFT finished it. No distortion of lower symmetry was looked for, except any that an order of spins or orbitals brings, so the crystal may be unstable against one.", "The hull is built from a list of measured and predicted phases of these elements, in the same method. Most of those were relaxed by a learned potential and then loosely by DFT, which in a few left the potential's cell as it was.", "In our tests the cohesive energies of 22 transition metals missed by 0.4 eV per atom on average, and a compound carries its elements' errors in proportion.", "The states at the Fermi level are averaged over about 0.1 eV.", "A label such as Pd1 counts that element's sites, in the structure's order.", "The formation energy is relative to fcc Pd (ferromagnetic in r²SCAN, unlike the real metal; the moments lower that metal by about 10 meV per Pd atom), fcc Ag and α-Ga.", "Our list of phases has no other structure of this formula, so none was compared."], "values": {"formation_energy_eV_per_atom": -0.337, "energy_above_hull_meV_per_atom": 25, "cohesive_energy_eV_per_atom": 3.82, "band_gap_eV": 0.0, "states_at_fermi_level_per_eV_per_atom": 0.26, "unenhanced_sommerfeld_coefficient_mJ_per_K2_per_mol_of_atoms": 0.6, "density_g_per_cm3": 10.8, "volume_Å3_per_atom": 15.5, "magnetic_order": "none", "dimensions_of_bonding": 3, "is_polar": false, "nearest_neighbours_Å": {"Pd–Ga": 2.6, "Pd–Ag": 2.69}, "neighbours": {"Pd1": "2 Ga at 2.60 Å, 6 Ag (2 at 2.69 and 4 at 2.79 Å) and 4 Pd at 3.05 Å", "Pd2": "3 Ga at 2.62 Å, 5 Ag at 2.69 to 2.94 Å and 5 Pd (2 at 2.85, 2 at 3.05 and 1 at 3.10 Å)", "Ag1": "8 Pd (4 at 2.79 and 4 at 2.94 Å) and 4 Ag at 2.98 Å [cuboctahedron]", "Ag2": "8 Pd at 2.69 Å and 4 Ga at 2.90 Å [distorted cuboctahedron]", "Ag3": "8 Pd (2 at 2.79, 2 at 2.80 and 4 at 2.87 Å) and 4 Ag at 2.98 Å [cuboctahedron]", "Ga": "8 Pd (2 at 2.60 and 6 at 2.62 Å) and 2 Ag at 2.90 Å"}, "shortest_distances_of_other_pairs_Å": {"Ga–Ga": 3.13}, "lowest_mixture_of_other_formulas": [{"formula": "PdAg3", "space_group": "P4/mmm", "share_of_atoms": 0.444, "formation_energy_eV_per_atom": -0.075, "structure_is_by_analogy": true}, {"formula": "Pd13Ga5", "space_group": "C2/m", "share_of_atoms": 0.333, "formation_energy_eV_per_atom": -0.558, "structure_is_from": "the Materials Project"}, {"formula": "Pd2Ga", "space_group": "Pnma", "share_of_atoms": 0.222, "formation_energy_eV_per_atom": -0.645, "structure_is_from": "the Materials Project"}], "energy_above_that_mixture_meV_per_atom": 25}, "structure": {"cell": {"a": 4.213, "b": 12.634, "c": 6.989}, "sites": [["Pd", "4k", 0, 0, 0.2617], ["Pd", "8n", 0, 0.3257, 0.278], ["Ag", "2b", 0.5, 0, 0], ["Ag", "2c", 0.5, 0, 0.5], ["Ag", "4i", 0, 0.1666, 0], ["Ga", "4j", 0, 0.1582, 0.5]], "relaxed_in": "r²SCAN", "before_relaxation": {"source": "a calculated one from the Alexandria database", "space_group": "Cmmm", "cell": {"a": 4.234, "b": 12.717, "c": 7.12}, "sites": [["Pd", "4k", 0, 0, 0.2612], ["Pd", "8n", 0, 0.326, 0.2778], ["Ag", "2b", 0.5, 0, 0], ["Ag", "2c", 0.5, 0, 0.5], ["Ag", "4i", 0, 0.1666, 0], ["Ga", "4j", 0, 0.1577, 0.5]]}}, "notes_on_the_results": {"notes": ["No lower state came from starting with parallel spins."]}, "run_times": {"relaxation_and_ground_state": ["The learned potential PET-MAD, first guess at the structure, which DFT may not use (12 atoms): 11 s on 4 vCPUs (AMD EPYC).", "r²SCAN single point, 5 runs (12 atoms): from 15 s (162 k-points, light settings) to 42 s (480 k-points) on 4 vCPUs (AMD EPYC), summing to 2.1 min.", "r²SCAN relaxation, 2 runs (12 atoms): 8 s (216 k-points, 6 steps) and 18 s (480 k-points, 4 steps) on 16 vCPUs (AMD EPYC).", "r²SCAN single point with band energies (12 atoms, 240 k-points, bands at 208 k-points): 21 s on 16 vCPUs (AMD EPYC).", "Together these used 22 vCPU-minutes."]}}